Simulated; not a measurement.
{"formula": "CoPdPt2O6", "space_group": "Cmmm", "property": "refractive index and optical absorption", "method": {"name": "r²SCAN+U by independent particles, moved to HSE06's gap, without excitons, local fields, phonons or spin–orbit coupling", "program": "dft", "known_error": "We have no test on magnets, and in our tests on 54 other crystals with direct gaps over 1.2 eV, it missed the refractive index measured below the gap by 3% on average."}, "notes": ["The onsets share the error of HSE06's gap. In our tests on 44 magnetic insulators of 3d metals, HSE06 missed the measured gap, mostly an edge of absorption, by 0.7 eV on average, and was usually too wide.", "The remaining notes are on the crystal's structure and ground state.", "In our tests on oxides, the gap in r²SCAN with a U missed measured ones by 0.5 eV on average, and was about as often too wide as too narrow.", "r²SCAN+U can choose the wrong magnetic order, or give one to a crystal that really has none."], "caution": "Some of these results are doubtful; see the notes after them.", "values": {"refractive_index_at_long_wavelengths": 2.77, "electronic_permittivity": 7.69, "refractive_index_at_589_nm": 3.02, "refractive_index_at_589_nm_by_polarisation": {"along a": 2.91, "along b": 2.97, "along c": 3.18}, "birefringence_at_long_wavelengths": 0.122, "birefringence_at_589_nm": 0.265, "abbe_number": null, "onset_of_direct_absorption_at_1_per_μm_eV": 2.43, "onset_above_band_gap_eV": 0.31, "onset_of_direct_absorption_at_10_per_μm_eV": 2.74, "direct_absorption_at_589_nm_per_μm": 0, "efficiency_of_an_ideal_solar_cell_0.5_μm_thick_by_direct_absorption_percent": 12.2}, "structure": {"cell": {"a": 7.051, "b": 9.942, "c": 3.17}, "sites": [["Co", "2a", 0, 0, 0], ["Pd", "2b", 0.5, 0, 0], ["Pt", "4f", 0.25, 0.25, 0.5], ["O", "4j", 0, 0.1483, 0.5], ["O", "8p", 0.2131, 0.3721, 0]], "relaxed_in": "r²SCAN+U (U = 2.3 eV on Co)", "starting_structure": "a calculated one from the Open Quantum Materials Database"}, "ground_state": {"method": "r²SCAN+U", "program": "dft", "energy_above_hull_meV_per_atom": 0, "magnetic_order": "antiferromagnetic"}, "notes_on_the_results": {"notes": ["Every transition is moved up by 1.16 eV, which makes the least direct gap 2.12 eV, as in HSE06. That is also its band gap.", "The transition across r²SCAN+U's least direct gap is forbidden or nearly so: its Kane energy 2|p|²/m is under 0.01 eV. No transition at that point up to 3.0 eV higher has a mean Kane energy of 1 eV.", "Direct absorption that is under 1 per μm, but can still matter in a thick piece, begins at the least direct gap of 2.12 eV.", "Some polarisation reaches 1 per μm at 2.36 eV, and at 2.81 eV all of them do, a spread of 0.45 eV. By axis, it is first reached at 2.81 eV along a, 2.72 eV along b and 2.36 eV along c.", "Up to 9 eV, the mean ε₂, smoothed, has peaks of 2.2 at 2.9 eV and 9.9 at 4.4 eV.", "The mean index rises by 0.2961 from 656 to 486 nm, for an Abbe number of 6.8, which doesn't count, since the crystal absorbs at or near those wavelengths.", "Sunlight (AM1.5G) offers 12.1 mA/cm² above the band gap of 2.12 eV, of which a film 500 nm thick on a mirror, with no reflection at its front, absorbs 7.3. With only the radiative loss of a perfect absorber with that gap, a film's efficiency would be 12.2%. That is as uncertain as the absorption near the edge.", "The shift exceeds the gap that it corrects, so the strength of the absorption near the edge is uncertain. Where that absorption is strong, the index is uncertain too, even at long wavelengths. In a magnet one shift for all transitions is crude, and those within an ion's own shell, which colour many such crystals, are missing. If p, d or f levels of Pt form a band edge, spin–orbit coupling mixes them, which can brighten a weak or forbidden transition, though not one that parity forbids, and can shrink the spread between polarisations."]}, "run_times": {"this_property": ["HSE06 single point with band energies (20 atoms, 45 k-points, bands at 4 k-points, spin-polarised): 96 s on 16 vCPUs (AMD EPYC).", "r²SCAN+U single point with independent-particle optics, 2 runs (20 atoms, 180 k-points, spin-polarised): 35 s (1 k-point for the optics, 65 empty bands) and 11 min (93 empty bands) on 16 vCPUs (AMD EPYC).", "Together these used 3.4 vCPU-hours."]}}